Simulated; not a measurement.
{"formula": "Na3La2ScSe6", "space_group": "C2/m", "property": "band gap", "method": {"name": "HSE06, without phonons or spin–orbit coupling, but for the values that name the coupling", "program": "dft", "known_error": "In our tests on 150 semiconductors to which it gave 1 to 4 eV, HSE06 missed the measured gap by 0.3 eV on average, and was up to about 1 eV too narrow in ionic ones."}, "notes": ["The change that spin–orbit coupling makes to the gap is from HSE06 made self-consistent with it.", "In our tests on 16 gaps under 4 eV, HSE06 with the coupling was 0.2 eV narrower than measured on average, and it can be 1 eV narrower in an ionic crystal.", "Coordinates of k are in the reciprocal axes of the conventional cell."], "values": {"band_gap_eV": 2.68, "gap_type": "indirect", "valence_top_at": "Γ", "conduction_bottom_at": "zone-boundary point k = (0, 1, 0)", "least_direct_gap_eV": 2.95, "least_direct_gap_at": "zone-boundary point k = (0.5, 0.5, −0.5)", "band_gap_with_spin_orbit_eV": 2.53, "least_direct_gap_with_spin_orbit_eV": 2.93}, "structure": {"cell": {"a": 7.294, "b": 12.64, "c": 7.268, "beta": 109.67}, "sites": [["Na", "2a", 0, 0, 0], ["Na", "4g", 0, 0.332, 0], ["La", "4h", 0, 0.1665, 0.5], ["Sc", "2d", 0, 0.5, 0.5], ["Se", "4i", 0.2685, 0, 0.7321], ["Se", "8j", 0.2338, 0.3447, 0.7356]], "relaxed_in": "r²SCAN+rVV10", "starting_structure": "a calculated one from the Alexandria database"}, "ground_state": {"method": "r²SCAN+rVV10", "program": "dft", "energy_above_hull_meV_per_atom": 24, "band_gap_eV": 2.21, "magnetic_order": "none"}, "run_times": {"this_property": ["HSE06 single point with band energies, 2 runs (12 atoms): 33 s (36 k-points, bands at 6 k-points) and 41 s (18 k-points, bands at 7 k-points) on 16 vCPUs (Intel Xeon).", "r²SCAN+SOC single point with band energies (12 atoms, 3×3×3 k-mesh, with a search for the band edges over many further k-points): 19 s on 16 vCPUs (Intel Xeon).", "HSE06+SOC single point with band energies (12 atoms, 18 k-points, bands at 2 k-points): 1.8 min on 32 vCPUs (Intel Xeon).", "r²SCAN single point, 2 runs (12 atoms): 23 s (36 k-points) and 33 s (5×5×5 k-mesh) on 4 vCPUs (Intel Xeon).", "r²SCAN single point with band energies, 2 runs (12 atoms, 36 k-points): 6 s (bands at 80 k-points) and 15 s (bands at 55 k-points) on 16 vCPUs.", "r²SCAN single point with band energies (12 atoms, 36 k-points, bands at 15 k-points): 16 s on 4 vCPUs (Intel Xeon).", "Together these used 92 vCPU-minutes."]}}